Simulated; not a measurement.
{"formula": "CsSbBr4", "space_group": "P2_1/c", "property": "orbital make-up of the electronic states", "method": {"name": "r²SCAN+rVV10, with Löwdin's projections of the states", "program": "our DFT code", "known_error": "In our tests on 61 crystals, our DFT code and VASP agreed within 0.05 eV on a centre and 1 point on a share nine times in ten, but another choice of orbitals often changes a share by 10 to 60% of itself, and typically moves a centre by 0.1 eV, or by 0.3 for an early metal's d and 0.7 for a metal's p."}, "notes": ["Our DFT code projects the states on free atoms' orbitals, made orthogonal by Löwdin's method, and our own script averages over energy, so counts and shares are approximate.", "A shell's centre is the mean energy of the middle 80% of its filled states, over all its element's atoms, and its marks are the means around their 10% and 90% points. Its count includes its share of the bonds, so a formally empty shell has one too.", "Energies are from the valence-band top, and states are counted down to −17 eV. A shell may have gaps between its marks, so its centre is a mean and needn't be a level. Weight in a distant band can pull a mark far out, and the centre too.", "The shares of the highest filled and the lowest empty state are means over any states that are degenerate with them. Those within 0.3 eV can differ, since a flatter band nearby can outweigh that state.", "The rest of the states lies in shells that aren't named, such as most elements' outer s, or in no orbital, as between the atoms. Most metals' empty p shells aren't projected on, so their neighbours' counts and shares take in part of that weight.", "The empty d shell of Cs isn't projected on, so the other atoms' shares take in part of that weight.", "These states are calculated without spin–orbit coupling, which would split Br 4p, Cs 5p and Sb 5p.", "The remaining notes are on the crystal's structure and ground state.", "The gap of a halide in r²SCAN+rVV10 is typically 25 to 35% too narrow, by our tests."], "caution": "The crystal's structure or ground state is in some doubt; see the notes after the results.", "structure": {"cell": {"a": 10.716, "b": 7.68, "c": 12.016, "beta": 115.02}, "sites": [["Cs", "4e", 0.2214, 0.2122, 0.0519], ["Sb", "4e", 0.2217, 0.7679, 0.8], ["Br", "4e", 0.0462, 0.0458, 0.2402], ["Br", "4e", 0.156, 0.7015, 0.0666], ["Br", "4e", 0.3628, 0.0621, 0.8464], ["Br", "4e", 0.4302, 0.5681, 0.8333]], "relaxed_in": "r²SCAN+rVV10", "starting_structure": "a calculated one from the Alexandria database"}, "values": {"filled_shells": {"Cs 5p": {"electrons_per_atom": 6.0, "centre_eV": -7.2, "lower_mark_eV": -7.3, "upper_mark_eV": -7.1}, "Sb 5s": {"electrons_per_atom": 1.9, "centre_eV": -7.86, "lower_mark_eV": -12.3, "upper_mark_eV": -0.8}, "Sb 5p": {"electrons_per_atom": 2.2, "centre_eV": null, "lower_mark_eV": null, "upper_mark_eV": -2.2}, "Br 4p": {"electrons_per_atom": 5.4, "centre_eV": -1.97, "lower_mark_eV": -4.0, "upper_mark_eV": -0.9}}, "shares_within_0.3_eV_of_the_valence_band_top_percent": {"Br 4p": 76, "Sb 5s": 18, "Sb 5p": 5, "the rest": 1}, "shares_within_0.3_eV_of_the_conduction_band_bottom_percent": {"Sb 5p": 63, "Br 4p": 26, "Sb 5s": 2, "the rest": 9}, "shares_of_the_highest_filled_state_percent": {"Br 4p": 75, "Sb 5s": 20, "Sb 5p": 4, "the rest": 1}, "shares_of_the_lowest_empty_state_percent": {"Sb 5p": 64, "Br 4p": 25, "Sb 5s": 2, "the rest": 9}}, "ground_state": {"method": "r²SCAN+rVV10", "program": "our DFT code", "energy_above_hull_meV_per_atom": 36, "magnetic_order": "none"}, "notes_on_the_results": {"notes": ["Part of Sb 5p lies far down, among the s bands, which pull its lower mark down to −12.7 eV, and can pull its centre too, which comes out at −4.40 eV, so neither is given as a value.", "The highest energy at which Cs 5p holds most of the states is −7.13 eV, and the next band begins 2.75 eV above that.", "The remaining notes are on the crystal's structure and ground state.", "The crystal's relaxation moved far from the starting structure."]}, "run_times": {"this_property": ["Our DFT code, r²SCAN+rVV10 single point with density of states (24 atoms, 36 k-points, 240-point k-mesh for the density of states): 2.3 min on 16 vCPUs (Intel Xeon)."]}}